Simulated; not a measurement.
{"material": "amorphous SiO₂/largely crystalline HfO₂ with an oxide layer of 50% Ga and 50% Ta", "family": "dipole layers between amorphous silica and largely crystalline hafnia", "design": {"dopant": "Ta", "codopant": "Ga", "share": 50}, "added_cations_1e14_per_cm2": {"Ga": 3.63, "Ta": 3.63}, "method": "Learned potentials made this structure. NEP89 quenched the two films, and PET-MAD relaxed them, and then, with every mass set to 25 u, melted the middle of the stack at 5000 K, held it at 3200 K for 4.5 ps, cooled it to 1400 K in 9 ps and then to 100 K, and relaxed it. r²SCAN at 500 eV (PAW, Γ point, dipole correction) then relaxed it for up to 12 steps, towards 0.12 eV/Å. Atoms tagged 0 stayed where the potentials put them, and those tagged 2 moved as one body. The undoped stacks' and crystalline oxides' values were calculated beforehand in the DFT code, with the same PAW files. A threshold shift is the vacuum step of a blank, which is the same stack with a layer of HfO₂, less this stack's.", "check_against_measurements": "This method missed its check: for six elements, differences between mean shifts were 0.32 V off, where 0.25 was allowed and predicting no change gives 0.44. That supports a large change's direction, and not its size. The other quantities are unchecked. No measured shift was compared for Ga.", "limits": "There is no silicon channel, gate metal or fixed charge, and the layer was put at the interface by hand. The potentials have no explicit long-range electrostatics. PET-MAD's energies favour large dipoles more than r²SCAN's do, so it probably exaggerates differences between layers. The slab's free faces can set its gap. The melt's height is fixed by an assumed volume for each oxide, which the added thickness mostly repeats.", "note": "This is one small glass. Its step scatters from glass to glass by 0.6 to 1.2 V, depending on the layer, so only the mean of many is a prediction. A state's shares are as the DFT code divides it among the atoms, and another division would give other shares.", "zero_of_the_shifts": "The blank only adds HfO₂ to HfO₂, which should shift nothing, yet its vacuum step lies 0.26 ± 0.05 V from that of the stack with no layer, for an unknown cause. So the zero of these shifts is unsure by about that much, and those from the blank were mostly more negative than the measured ones.", "threshold_shift_of_all_cells_V": {"mean": 0.022, "standard_error": 0.058, "cells": 127, "mean_from_the_stack_with_no_layer": 0.29}, "r2SCAN": {"vacuum_step_hafnia_less_silica_eV": -1.682, "slab_gap_eV": 3.403, "highest_filled_state_shares": {"Si": 0.0, "O": 0.95, "Hf": 0.04, "Ta": 0.01, "Ga": 0.0}, "lowest_empty_state_shares": {"Si": 0.0, "O": 0.35, "Hf": 0.05, "Ta": 0.59, "Ga": 0.01}, "threshold_shift_V": -0.293, "largest_force_left_eV_per_angstrom": 0.082, "dopants": {"Ga": {"effective_coordination_number": 3.94, "oxygen_bond_angstrom": 1.854, "share_of_its_oxygens_on_Si": 0.29, "share_of_its_oxygens_on_Hf": 0.57}, "Ta": {"effective_coordination_number": 4.92, "oxygen_bond_angstrom": 1.937, "share_of_its_oxygens_on_Si": 0.32, "share_of_its_oxygens_on_Hf": 0.47}}, "Si_O_Si_bridges": 43, "oxygens_on_one_Si": 10, "O_O_bonds": 0}, "structure_from_the_learned_potentials": {"cell_angstrom": [10.5, 10.5, 29.0], "elements": "Si Si O O O Si O Si Si O O Si O O Si O O O O O O Si O O Si Si Si Si O O O Si O O O O Si O Si O O O O O Si O O O Si O O Si O Si O O Si O O O Si O Si O O O O O Si O Si O O O O Hf O Hf O Hf O O Hf O Hf Hf O O Hf O O O Hf O Hf O Hf O O O Hf O Hf O Hf Hf O Hf O O O O O O O O O O O O Hf O O O O Hf Hf O O Hf O O O Hf Hf Hf O Hf O O Hf O O O O O Ta O O O O O O O Ga O Ga O O Ga Ga O Ta Ta O O O Ta", "tags": "011011000100011110110110101111011001110111111100100100111010000011000100212111112222122221121212211111221112212111212121221212121222212221112211111111111111111111111111", "positions_angstrom": [[5.265, 9.789, 6.084], [7.576, 5.753, 9.144], [10.333, 6.834, 12.241], [4.364, 3.748, 6.489], [8.643, 5.204, 10.262], [1.219, 6.035, 12.106], [2.082, 4.79, 7.14], [4.171, 7.804, 8.098], [0.012, 1.104, 6.811], [0.436, 4.494, 18.427], [4.382, 6.175, 7.817], [0.307, 8.926, 5.82], [2.952, 1.602, 7.294], [2.816, 0.509, 9.72], [8.795, 9.294, 10.822], [8.193, 5.062, 14.252], [7.191, 6.566, 12.457], [5.263, 8.869, 7.462], [9.806, 2.802, 10.551], [8.816, 0.273, 10.17], [6.665, 4.502, 8.61], [3.544, 8.065, 11.204], [1.804, 2.932, 9.027], [0.81, 10.486, 5.923], [8.615, 1.732, 10.832], [8.231, 9.89, 6.057], [10.088, 8.071, 13.254], [6.476, 7.494, 11.363], [3.789, 4.19, 12.752], [3.088, 9.512, 11.786], [0.596, 0.721, 8.31], [7.657, 6.556, 13.99], [1.615, 5.55, 13.614], [3.448, 6.298, 5.449], [4.139, 8.991, 5.158], [7.265, 8.907, 11.231], [2.724, 0.531, 11.34], [7.28, 2.367, 10.214], [2.056, 1.378, 8.628], [2.42, 6.94, 11.501], [9.311, 8.274, 9.658], [0.914, 8.285, 14.129], [6.562, 6.763, 9.917], [5.906, 2.596, 12.961], [10.03, 4.361, 10.184], [1.216, 0.905, 11.794], [1.498, 8.148, 5.029], [10.365, 4.466, 8.616], [8.636, 3.78, 15.104], [6.758, 9.815, 5.398], [2.825, 8.132, 7.239], [6.131, 3.242, 9.491], [8.307, 6.558, 7.909], [2.994, 7.885, 5.632], [3.866, 8.126, 9.625], [3.765, 1.654, 11.846], [4.65, 3.015, 12.038], [8.932, 0.849, 6.448], [9.687, 9.255, 12.195], [9.318, 9.075, 5.131], [3.603, 5.219, 6.709], [0.397, 2.699, 6.701], [4.455, 2.186, 7.096], [5.073, 0.924, 6.259], [5.123, 3.698, 10.655], [0.777, 4.83, 11.11], [5.297, 2.321, 8.495], [10.45, 8.149, 7.238], [1.056, 3.74, 7.81], [4.963, 7.7, 11.881], [9.045, 8.014, 8.068], [8.076, 9.159, 7.49], [2.054, 5.718, 23.911], [4.236, 1.749, 17.868], [9.049, 5.717, 23.908], [0.294, 0.342, 16.457], [7.374, 2.826, 15.499], [3.676, 5.782, 19.825], [9.102, 6.947, 19.572], [7.365, 0.712, 19.843], [9.042, 2.908, 23.967], [2.048, 0.467, 23.917], [0.3, 1.759, 23.545], [0.304, 0.505, 21.962], [9.086, 3.389, 18.56], [9.056, 9.596, 22.448], [9.054, 0.468, 23.919], [0.3, 3.232, 22.159], [3.801, 7.007, 23.544], [6.84, 10.121, 18.182], [5.478, 4.664, 20.183], [5.551, 8.157, 23.971], [7.295, 6.128, 19.764], [5.547, 0.467, 23.904], [2.067, 8.543, 18.443], [7.309, 0.5, 21.961], [2.052, 4.345, 22.44], [9.135, 4.48, 20.328], [2.057, 4.704, 20.447], [2.094, 1.786, 19.561], [5.619, 3.491, 18.484], [7.399, 4.549, 18.51], [9.047, 4.342, 22.442], [7.287, 5.754, 21.962], [0.235, 5.857, 19.953], [3.909, 0.883, 19.937], [8.881, 0.289, 16.238], [5.544, 4.347, 22.444], [2.054, 2.909, 23.968], [3.871, 7.209, 18.166], [2.051, 8.159, 23.97], [9.142, 1.875, 19.889], [1.977, 9.761, 20.264], [5.543, 9.932, 20.338], [7.306, 8.478, 22.159], [7.334, 2.116, 18.087], [5.547, 5.715, 23.922], [5.587, 7.219, 20.173], [3.789, 0.498, 21.956], [0.182, 1.934, 17.754], [5.552, 9.589, 22.44], [5.544, 2.907, 23.968], [1.853, 7.078, 19.723], [3.802, 8.474, 22.151], [6.404, 6.848, 14.967], [3.796, 1.758, 23.538], [2.253, 2.814, 17.765], [3.798, 3.222, 22.143], [5.597, 1.987, 20.025], [7.301, 7.007, 23.546], [0.304, 8.478, 22.149], [0.306, 5.755, 21.957], [7.294, 3.227, 22.149], [0.236, 0.524, 19.82], [0.304, 7.011, 23.54], [2.053, 9.595, 22.442], [3.806, 5.751, 21.96], [5.51, 8.596, 18.698], [4.12, 3.211, 15.227], [1.767, 4.117, 16.131], [7.297, 1.761, 23.54], [9.056, 8.157, 23.971], [3.731, 9.895, 18.476], [0.436, 9.743, 18.179], [5.589, 0.864, 15.717], [1.703, 2.696, 13.633], [3.976, 0.088, 16.624], [4.963, 8.932, 16.528], [1.012, 6.988, 16.872], [8.837, 1.47, 12.418], [2.367, 9.258, 16.343], [3.606, 4.174, 18.498], [3.533, 6.572, 15.375], [8.821, 7.672, 14.212], [7.253, 0.799, 16.714], [9.791, 2.982, 14.345], [2.02, 7.622, 15.389], [9.311, 4.359, 16.501], [0.356, 0.344, 14.432], [0.452, 5.261, 16.716], [5.731, 2.535, 14.734], [5.413, 4.906, 16.855], [0.101, 1.622, 13.198], [5.189, 6.648, 16.395], [2.329, 1.212, 16.405], [9.028, 9.945, 20.317], [6.582, 7.127, 17.843], [2.684, 4.061, 14.308]]}, "structure_after_r2SCAN": {"cell_angstrom": [10.5, 10.5, 29.0], "elements": "Si Si O O O Si O Si Si O O Si O O Si O O O O O O Si O O Si Si Si Si O O O Si O O O O Si O Si O O O O O Si O O O Si O O Si O Si O O Si O O O Si O Si O O O O O Si O Si O O O O Hf O Hf O Hf O O Hf O Hf Hf O O Hf O O O Hf O Hf O Hf O O O Hf O Hf O Hf Hf O Hf O O O O O O O O O O O O Hf O O O O Hf Hf O O Hf O O O Hf Hf Hf O Hf O O Hf O O O O O Ta O O O O O O O Ga O Ga O O Ga Ga O Ta Ta O O O Ta", "tags": "011011000100011110110110101111011001110111111100100100111010000011000100212111112222122221121212211111221112212111212121221212121222212221112211111111111111111111111111", "positions_angstrom": [[5.265, 9.789, 6.084], [7.567, 5.762, 9.148], [10.325, 6.886, 12.294], [4.364, 3.748, 6.489], [8.646, 5.236, 10.263], [1.209, 6.092, 12.118], [2.082, 4.79, 7.14], [4.171, 7.804, 8.098], [0.012, 1.104, 6.811], [0.275, 4.825, 18.535], [4.382, 6.175, 7.817], [0.307, 8.926, 5.82], [2.952, 1.602, 7.294], [2.769, 0.545, 9.772], [8.791, 9.332, 10.807], [8.102, 5.182, 14.312], [7.159, 6.691, 12.528], [5.263, 8.869, 7.462], [9.81, 2.847, 10.595], [8.838, 0.322, 10.183], [6.665, 4.502, 8.61], [3.525, 8.106, 11.197], [1.804, 2.934, 9.024], [0.81, 10.486, 5.923], [8.617, 1.775, 10.852], [8.231, 9.89, 6.057], [10.084, 8.147, 13.277], [6.466, 7.55, 11.365], [3.669, 4.16, 12.771], [3.047, 9.535, 11.8], [0.596, 0.721, 8.31], [7.621, 6.697, 14.061], [1.615, 5.602, 13.624], [3.448, 6.298, 5.449], [4.139, 8.991, 5.158], [7.25, 8.958, 11.186], [2.679, 0.561, 11.39], [7.276, 2.398, 10.232], [2.056, 1.378, 8.628], [2.408, 6.981, 11.498], [9.314, 8.302, 9.655], [0.92, 8.405, 14.122], [6.56, 6.762, 9.947], [5.846, 2.679, 13.041], [10.033, 4.397, 10.186], [1.195, 0.95, 11.921], [1.498, 8.148, 5.029], [10.365, 4.466, 8.616], [8.581, 3.919, 15.173], [6.758, 9.815, 5.398], [2.825, 8.132, 7.239], [6.114, 3.25, 9.505], [8.307, 6.558, 7.909], [2.994, 7.885, 5.632], [3.847, 8.153, 9.617], [3.759, 1.642, 11.901], [4.601, 3.028, 12.076], [8.932, 0.849, 6.448], [9.658, 9.298, 12.196], [9.318, 9.075, 5.131], [3.603, 5.219, 6.709], [0.397, 2.699, 6.701], [4.455, 2.186, 7.096], [5.073, 0.924, 6.259], [5.098, 3.684, 10.681], [0.768, 4.899, 11.11], [5.297, 2.321, 8.495], [10.45, 8.149, 7.238], [1.056, 3.74, 7.81], [4.95, 7.758, 11.868], [9.045, 8.014, 8.068], [8.076, 9.159, 7.49], [1.894, 6.023, 24.067], [4.107, 2.03, 18.005], [8.89, 6.023, 24.064], [0.169, 0.629, 16.605], [7.305, 2.99, 15.595], [3.5, 6.055, 19.967], [8.945, 7.26, 19.779], [7.222, 1.027, 19.995], [8.883, 3.214, 24.123], [1.888, 0.772, 24.073], [0.141, 2.064, 23.701], [0.145, 0.811, 22.118], [8.953, 3.685, 18.668], [8.896, 9.902, 22.604], [8.894, 0.774, 24.075], [0.14, 3.537, 22.315], [3.642, 7.313, 23.7], [6.686, 10.426, 18.356], [5.332, 4.978, 20.312], [5.391, 8.463, 24.127], [7.155, 6.423, 19.917], [5.387, 0.772, 24.06], [1.941, 8.817, 18.591], [7.149, 0.806, 22.117], [1.892, 4.65, 22.596], [8.991, 4.759, 20.469], [1.89, 4.988, 20.595], [1.957, 2.059, 19.698], [5.486, 3.816, 18.603], [7.275, 4.856, 18.634], [8.887, 4.648, 22.598], [7.128, 6.059, 22.118], [0.063, 6.144, 20.104], [3.787, 1.193, 20.094], [8.766, 0.588, 16.469], [5.385, 4.653, 22.6], [1.894, 3.215, 24.124], [3.727, 7.52, 18.384], [1.892, 8.465, 24.126], [9.008, 2.164, 19.98], [1.819, 10.035, 20.42], [5.377, 10.245, 20.503], [7.146, 8.783, 22.315], [7.175, 2.425, 18.219], [5.387, 6.021, 24.078], [5.487, 7.54, 20.364], [3.63, 0.804, 22.112], [0.084, 2.246, 17.868], [5.392, 9.894, 22.596], [5.384, 3.213, 24.124], [1.67, 7.357, 19.852], [3.643, 8.779, 22.307], [6.407, 7.064, 15.077], [3.637, 2.064, 23.694], [2.129, 3.076, 17.892], [3.639, 3.527, 22.299], [5.458, 2.305, 20.173], [7.141, 7.312, 23.702], [0.145, 8.783, 22.305], [0.146, 6.06, 22.113], [7.134, 3.533, 22.305], [0.098, 0.796, 19.966], [0.144, 7.317, 23.696], [1.893, 9.901, 22.598], [3.646, 6.056, 22.116], [5.367, 8.882, 18.88], [4.105, 3.471, 15.33], [1.691, 4.35, 16.212], [7.137, 2.066, 23.696], [8.897, 8.463, 24.127], [3.587, 10.195, 18.628], [0.324, 10.043, 18.315], [5.464, 1.098, 15.87], [1.661, 2.666, 13.833], [3.847, 0.364, 16.783], [4.849, 9.186, 16.709], [0.919, 7.236, 16.945], [8.794, 1.522, 12.447], [2.253, 9.535, 16.483], [3.456, 4.456, 18.644], [3.517, 6.98, 15.505], [8.833, 7.763, 14.264], [7.115, 1.08, 16.876], [9.714, 3.089, 14.4], [1.946, 7.913, 15.51], [9.243, 4.533, 16.558], [0.173, 0.424, 14.568], [0.37, 5.5, 16.796], [5.668, 2.709, 14.811], [5.277, 5.245, 17.018], [0.028, 1.673, 13.291], [5.157, 6.988, 16.494], [2.213, 1.486, 16.521], [8.876, 10.252, 20.472], [6.471, 7.44, 18.009], [2.604, 4.112, 14.368]]}, "run_times": ["melt and quench of 2 cells with the learned potential PET-MAD, 64 runs (168 atoms): 1,980 to 5,431 s each on 4 vCPUs (AMD EPYC, Intel Xeon).", "r²SCAN relaxation, 128 runs (168 atoms): 87 to 1,129 s each on 16 vCPUs (AMD EPYC, Intel Xeon).", "HSE06 single point, 4 runs (168 atoms): 411 to 964 s each on 16 vCPUs (AMD EPYC, Intel Xeon)."]}